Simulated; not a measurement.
{"formula": "LaIr3P2", "space_group": "C2/m", "property": "electric field gradients and quadrupole couplings", "method": {"name": "r²SCAN", "program": "dft", "known_error": "These runs use's own PAW data, which differ from the ground state's."}, "notes": ["The gradients are for atoms at rest. Vzz is the tensor's principal value of largest size. A coupling is the size of eQVzz/h, for the isotope's tabulated quadrupole moment Q (Stone, IAEA, INDC(NDS)-0833, 2021). A site's number counts its element's sites in the structure's order.", "Spin–orbit coupling is left out, which can move the gradients at and beside Ir. In our tests it moved some heavy elements' by next to nothing, and Bi's in Bi₂Se₃ by over half."], "structure": {"cell": {"a": 16.052, "b": 3.949, "c": 9.805, "beta": 107.58}, "sites": [["La", "2a", 0, 0, 0], ["La", "4i", 0.1514, 0, 0.692], ["Ir", "2d", 0, 0.5, 0.5], ["Ir", "4i", 0.0475, 0, 0.3276], ["Ir", "4i", 0.2271, 0, 0.3972], ["Ir", "4i", 0.3263, 0, 0.0526], ["Ir", "4i", 0.364, 0, 0.7878], ["P", "4i", 0.2033, 0, 0.1356], ["P", "4i", 0.3641, 0, 0.5518], ["P", "4i", 0.4645, 0, 0.2256]], "relaxed_in": "r²SCAN", "starting_structure": "a calculated one from the Alexandria database"}, "values": {"sites": {"La1": {"Vzz_1e21_V_per_m2": -13.9, "asymmetry": 0.19, "isotope": "139La", "quadrupole_coupling_size_MHz": 69.2, "highest_NQR_line_MHz": 14.8}, "La2": {"Vzz_1e21_V_per_m2": -6.24, "asymmetry": 0.51, "isotope": "139La", "quadrupole_coupling_size_MHz": 31.1, "highest_NQR_line_MHz": 6.48}, "Ir1": {"Vzz_1e21_V_per_m2": -15.8, "asymmetry": 0.63, "Vzz_axis": "at 27° to its shortest bond (to P)", "isotope": "191Ir", "quadrupole_coupling_size_MHz": 312, "highest_NQR_line_MHz": 166}, "Ir2": {"Vzz_1e21_V_per_m2": -9.37, "asymmetry": 0.29, "Vzz_axis": "at 56° to its shortest bond (to P)", "isotope": "191Ir", "quadrupole_coupling_size_MHz": 185, "highest_NQR_line_MHz": 93.7}, "Ir3": {"Vzz_1e21_V_per_m2": -7.91, "asymmetry": 0.6, "Vzz_axis": "towards a neighbouring P", "isotope": "191Ir", "quadrupole_coupling_size_MHz": 156, "highest_NQR_line_MHz": 82.6}, "Ir4": {"Vzz_1e21_V_per_m2": 8.13, "asymmetry": 0.8, "Vzz_axis": "along b", "isotope": "191Ir", "quadrupole_coupling_size_MHz": 160, "highest_NQR_line_MHz": 88.3}, "Ir5": {"Vzz_1e21_V_per_m2": -16.7, "asymmetry": 0.07, "Vzz_axis": "at 13° to its shortest bond (to P)", "isotope": "191Ir", "quadrupole_coupling_size_MHz": 330, "highest_NQR_line_MHz": 165}, "P1": {"Vzz_1e21_V_per_m2": -2.73, "asymmetry": 0.02}, "P2": {"Vzz_1e21_V_per_m2": 3.57, "asymmetry": 0.41}, "P3": {"Vzz_1e21_V_per_m2": 2.11, "asymmetry": 0.63}}}, "ground_state": {"method": "r²SCAN", "program": "dft", "energy_above_hull_meV_per_atom": 38, "magnetic_order": "none"}, "notes_on_the_results": {"notes": ["By Löwdin's projections in the DFT code, Ir1's d orbitals hold 8.00 electrons, and dxy + dx²−y² − (dxz + dyz)/2 − dz² is −0.02, with z along the axis of Vzz; Ir2's d orbitals hold 8.02 electrons, and dxy + dx²−y² − (dxz + dyz)/2 − dz² is −0.05, with z along the axis of Vzz; Ir5's d orbitals hold 8.03 electrons, and dxy + dx²−y² − (dxz + dyz)/2 − dz² is −0.01, with z along the axis of Vzz. These counts move charge from anions to cations, so they compare only between sites with like neighbours, and to about 0.03 electron. A positive imbalance makes Vzz more positive, but uneven p orbitals, which aren't counted, often outweigh it.", "The gradient at Ir1, Ir2, Ir3, Ir4 and Ir5 is less sure than the known error says.", "At La1, La2, P1, P2 and P3, a coarser mesh of k-points may change the gradient by up to a quarter, or by 0.04 × 10²¹ V/m² where it is small."]}, "run_times": {"this_property": ["r²SCAN single point with electric field gradients (18 atoms, 768 k-points): 61 s on 16 vCPUs (Intel Xeon).", "r²SCAN single point with electric field gradients on a coarser k-mesh as a check (18 atoms, 375 k-points): 2.7 min on 4 vCPUs (Intel Xeon).", "r²SCAN single point (18 atoms, 375 k-points): 29 s on 16 vCPUs (AMD EPYC).", "Together these used 35 vCPU-minutes."]}}